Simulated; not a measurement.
{"formula": "PtGaTaO6", "space_group": "P4_2nm", "property": "dielectric response", "method": {"name": "r²SCAN perturbation theory, at 0 K", "program": "dft", "known_error": "In our tests against measurements, in r²SCAN, electronic permittivities over 5, in transition metals' compounds, were typically 16% too high (12 crystals), and static ones under 20 in those compounds were 13% off (10, mostly measured at room temperature)."}, "notes": ["The indices and the reflectance, at normal incidence, hold well below the gap and above the vibrations, and the polarisability is by Clausius and Mossotti's relation. A single permittivity is a mean over directions, and the single index and the reflectance follow from the mean electronic permittivity. The principal indices are listed lowest first, and the birefringence is their spread.", "Tensors have x along a and y in the plane of a and b, and a Born tensor is that of the atom at its site's listed position, with a row for each direction of the field. An element's sites are numbered in the structure's order.", "The listed frequencies are harmonic, at Γ and transverse, with each degenerate set given once. Stability away from Γ wasn't calculated.", "The static permittivity is for a cell that keeps its shape, so it leaves out any part from a piezoelectric strain.", "The values leave out spin–orbit coupling.", "The remaining notes are on the crystal's structure and ground state.", "In our tests on compounds of Rh, Ir, Pd, Pt or Au with oxygen or a halogen, the gap in r²SCAN was typically 30 to 50% narrower than HSE06's, which may itself be too wide."], "caution": "Some of these results are doubtful; see the notes after them.", "values": {"static_permittivity": 17.8, "electronic_permittivity": 6.05, "ionic_permittivity": 11.7, "refractive_index": 2.46, "principal_refractive_indices": [2.398, 2.398, 2.581], "birefringence": 0.183, "reflectance_below_the_gap": 0.178, "electronic_polarisability_Å3_per_formula_unit": 14.7, "static_permittivity_tensor": [[17.2, 0, 0], [0, 17.2, 0], [0, 0, 19.0]], "electronic_permittivity_tensor": [[5.75, 0, 0], [0, 5.75, 0], [0, 0, 6.66]], "born_charges_e": [{"site": "Pt", "mean": 3.29, "tensor": [[3.02, -0.91, 0], [-0.91, 3.02, 0], [0, 0, 3.83]]}, {"site": "Ga", "mean": 3.82, "tensor": [[3.68, -0.64, 0], [-0.64, 3.68, 0], [0, 0, 4.08]]}, {"site": "Ta", "mean": 7.31, "tensor": [[6.88, -0.8, 0], [-0.8, 6.88, 0], [0, 0, 8.17]]}, {"site": "O1", "mean": -2.31, "tensor": [[-2.4, -1.33, -0.16], [-1.33, -2.4, -0.16], [-0.55, -0.55, -2.13]]}, {"site": "O2", "mean": -2.53, "tensor": [[-2.53, -1.48, 0.83], [-1.48, -2.53, 0.83], [0.26, 0.26, -2.53]]}, {"site": "O3", "mean": -2.36, "tensor": [[-1.85, -0.85, 0.05], [-0.85, -1.85, 0.05], [-0.21, -0.21, -3.38]]}], "infrared_active_frequencies_cm-1": [81, 138, 178, 208, 213, 247, 263, 282, 320, 322, 421, 443, 497, 517, 520, 559, 595, 630, 657, 660, 753, 824], "permittivity_that_each_adds": [0.06, 0.0, 3.08, 1.59, 0.35, 0.23, 0.01, 0.12, 1.43, 0.09, 0.05, 2.16, 0.03, 0.25, 0.1, 1.56, 0.05, 0.16, 0.11, 0.31, 0.01, 0.01], "other_optical_frequencies_cm-1": [138, 152, 183, 219, 275, 284, 336, 375, 389, 455, 560, 657, 709, 753, 832], "highest_polar_longitudinal_frequency_cm-1": 828}, "structure": {"cell": {"a": 4.619, "c": 9.177}, "sites": [["Pt", "2a", 0, 0, 0], ["Ga", "2a", 0, 0, 0.3332], ["Ta", "2a", 0, 0, 0.6669], ["O", "4c", 0.1928, 0.1928, 0.169], ["O", "4c", 0.1939, 0.1939, 0.5015], ["O", "4c", 0.1982, 0.1982, 0.829]], "relaxed_in": "r²SCAN", "starting_structure": "a calculated one from the Alexandria database"}, "ground_state": {"method": "r²SCAN", "program": "dft", "energy_above_hull_meV_per_atom": 27, "magnetic_order": "none"}, "notes_on_the_results": {"notes": ["The k-mesh may be coarse for the vibrations. It wasn't refined further, since a small error in their forces would change the static permittivity by under 4%.", "Of the 11.7 that the ions add to the mean permittivity, 3.08 comes from the vibration at 178 cm⁻¹ (kinetic energy 54% Ta, 35% Pt and 11% O), 2.16 from that at 443 cm⁻¹ (81% O and 15% Pt) and 1.59 from that at 208 cm⁻¹ (57% Ta and 35% Pt). The polar vibrations' mean frequency, weighted by what each adds and taken over inverse squares, is 254 cm⁻¹. That leaves out those under 178 cm⁻¹, which together add only 0.06.", "The lowest optical vibration's kinetic energy is 73% Ta and 15% Ga, and the highest one's 99% O."]}, "run_times": {"this_property": ["r²SCAN DFPT Γ-point phonons, permittivity and Born charges with their ground state (18 atoms, 64 k-points, further k-points of its own for the field's response): 73 s on 16 vCPUs (Intel Xeon)."]}}